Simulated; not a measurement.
{"formula": "SrAg2SiS4", "space_group": "I222", "property": "orbital make-up of the electronic states", "method": {"name": "r²SCAN, with Löwdin's projections of the states", "program": "our DFT code", "known_error": "In our tests on 61 crystals, our DFT code and VASP agreed within 0.05 eV on a centre and 1 point on a share nine times in ten, but another choice of orbitals often changes a share by 10 to 60% of itself, and typically moves a centre by 0.1 eV, or by 0.3 for an early metal's d and 0.7 for a metal's p."}, "notes": ["Our DFT code projects the states on free atoms' orbitals, made orthogonal by Löwdin's method, and our own script averages over energy, so counts and shares are approximate.", "A shell's centre is the mean energy of the middle 80% of its filled states, over all its element's atoms, and its marks are the means around their 10% and 90% points. Its count includes its share of the bonds, so a formally empty shell has one too.", "Energies are from the valence-band top, and states are counted down to −12 eV, or −17 for Si 3p and S 3p. A shell may have gaps between its marks, so its centre is a mean and needn't be a level. Weight in a distant band can pull a mark far out, and the centre too.", "The shares of the highest filled and the lowest empty state are means over any states that are degenerate with them. Those within 0.3 eV can differ, since a flatter band nearby can outweigh that state.", "The empty d shell of Sr is projected on for the shares, and not for the counts.", "The d shell of Sr is wide enough to take in part of the neighbours' states, so its weight in the filled states can be too high.", "The remaining notes are on the crystal's structure and ground state.", "r²SCAN puts Cu's and Ag's filled d levels too high, so such a compound's gap is typically 0.6 to 1.1 eV too narrow, and can close."], "caution": "Some of these results are doubtful; see the notes after them.", "values": {"filled_shells": {"Ag 4d": {"electrons_per_atom": 9.8, "centre_eV": -4.31, "lower_mark_eV": -5.6, "upper_mark_eV": -2.6}, "Si 3p": {"electrons_per_atom": 2.2, "centre_eV": null, "lower_mark_eV": null, "upper_mark_eV": -3.8}, "S 3p": {"electrons_per_atom": 4.9, "centre_eV": -4.01, "lower_mark_eV": -6.6, "upper_mark_eV": -1.8}}, "shares_within_0.3_eV_of_the_valence_band_top_percent": {"S 3p": 68, "Ag 4d": 28, "Si 3p": 1, "the rest": 3}, "shares_within_0.3_eV_of_the_conduction_band_bottom_percent": {"S 3p": 11, "Ag 4d": 5, "Sr 4d": 3, "the rest": 81}, "shares_of_the_highest_filled_state_percent": {"S 3p": 70, "Ag 4d": 28, "the rest": 2}, "shares_of_the_lowest_empty_state_percent": {"S 3p": 6, "Ag 4d": 5, "Sr 4d": 2, "the rest": 87}}, "structure": {"cell": {"a": 6.747, "b": 6.841, "c": 7.626}, "sites": [["Ag", "4i", 0, 0, 0.2966], ["Sr", "2b", 0.5, 0, 0], ["Si", "2d", 0, 0.5, 0], ["S", "8k", 0.1827, 0.3164, 0.8422]], "relaxed_in": "r²SCAN", "starting_structure": "a calculated one, made by putting other elements into a structure from the Materials Project or the Crystallography Open Database and relaxing it with the learned potential PET-OMat"}, "ground_state": {"method": "r²SCAN", "program": "our DFT code", "energy_above_hull_meV_per_atom": 0, "magnetic_order": "none"}, "notes_on_the_results": {"notes": ["Part of Si 3p lies far down, among the s bands, which pull its lower mark down to −14.0 eV, and can pull its centre too, which comes out at −8.38 eV, so neither is given as a value.", "The rest of the states lies in shells that aren't named, such as most elements' outer s, or in no orbital, as between the atoms. At the conduction-band bottom it is so large that the named shells are a poor description. Most metals' empty p shells aren't projected on, so their neighbours' counts and shares take in part of that weight."]}, "run_times": {"this_property": ["Our DFT code, r²SCAN single point with density of states, 2 runs (8 atoms, 5×5×5 k-mesh, 12×12×12 k-mesh for the density of states): 21 s each on 16 vCPUs (AMD EPYC).", "Of these, the runs added for the analysis of the shells (methods run: r²SCAN) used 5.6 vCPU-minutes.", "Of these, the runs added for the analysis of the band edges (methods run: r²SCAN) used 5.6 vCPU-minutes.", "A calculation may also rest on runs that weren't added for it."]}}